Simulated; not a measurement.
{"formula": "K3InPa2Te6", "space_group": "C2/m", "property": "magnetic ground state among collinear orders", "method": {"name": "r²SCAN+rVV10", "program": "dft", "known_error": "On compounds of Ce, Yb and the actinides in our tests, it told rightly whether a magnet has a net moment or is an antiferromagnet in 29 of 41, and gave moments to 30 of 43 that have no magnetic order. Its competing phases and elements may have used any of our builds. Put on one zero, their energies agreed within 0.13 meV per atom in nine of ten, but about one magnetic run in fifty ended in another state."}, "notes": ["The moments are spins alone, and a site's is that within a sphere whose radius is about 0.4 of its atom's shortest bond.", "A label such as Te3 counts that element's sites, in the structure's order.", "The values with spin–orbit coupling rest on a further run, with no atom moved and the spins started along c. All the others leave it out.", "Few compounds of Pa have been made, so a missing competing phase is likelier than usual.", "A partly filled 5f shell has several states in r²SCAN, and a calculation can end in one that is up to 0.1 eV per atom above the lowest, with another gap and another ranking of the magnetic orders.", "The moments on protactinium are the spins alone, without the orbital moment, which opposes the spin and is usually as large or larger. The real moments on protactinium, and their order, may be quite different, or they may vanish.", "The fillings of the 5f orbitals in these states weren't compared, so some of the difference between them may not be a coupling of the spins.", "With moments on an open 5f shell, the gap in r²SCAN+rVV10 was typically one to two thirds of HSE06's in our tests, both without spin–orbit coupling, which may narrow them."], "caution": "Some of these results are doubtful; see the notes after them.", "values": {"magnetic_order": "antiferromagnetic", "kind_of_order_is_decided_in_this_method": true, "net_moment_μB_per_formula_unit": 0.0, "site_moments_μB": {"Pa": [1.04, -1.04], "Te3": [0.03, -0.03]}, "with_spin_orbit": {"sizes_of_spin_moments_μB": {"Pa": 0.95}}, "without_it_on_the_same_k_points": {"sizes_of_spin_moments_μB": {"Pa": 1.04}}, "list_of_orders": [{"order": "the ground state's order (spins opposed in all of the Pa–Pa pairs at 4.48 Å, half at 4.69 Å and none at 8.26 Å)", "energy_meV_per_magnetic_atom": -58}, {"order": "spins opposed in all of the Pa–Pa pairs at 4.48 Å, half at 4.69 Å and half at 8.26 Å", "energy_meV_per_magnetic_atom": -58}, {"order": "spins opposed in all of the Pa–Pa pairs at 4.48 Å, half at 4.69 Å and all at 8.26 Å", "energy_meV_per_magnetic_atom": -58}, {"order": "spins opposed in none of the Pa–Pa pairs at 4.48 Å, none at 4.69 Å and all at 8.26 Å", "energy_meV_per_magnetic_atom": -0.3}, {"order": "parallel spins", "energy_meV_per_magnetic_atom": 0}]}, "structure": {"cell": {"a": 20.594, "b": 4.578, "c": 9.75, "beta": 103.64}, "sites": [["K", "2a", 0, 0, 0], ["K", "4i", 0.3454, 0, 0.6602], ["In", "2c", 0, 0, 0.5], ["Pa", "4i", 0.3343, 0, 0.1658], ["Te", "4i", 0.1704, 0, 0.623], ["Te", "4i", 0.1751, 0, 0.0643], ["Te", "4i", 0.481, 0, 0.2478]], "relaxed_in": "r²SCAN+rVV10", "starting_structure": "a calculated one from the Alexandria database"}, "ground_state": {"method": "r²SCAN+rVV10", "program": "dft", "energy_above_hull_meV_per_atom": 42}, "notes_on_the_results": {"notes": ["By their coarse meshes of k-points, the list's energies can be several meV off.", "Spins are opposed in all of the Pa–Pa pairs at 4.58 Å and in half at 4.74 Å. The spins form (110) layers 1.5 to 3.0 Å apart, two up and two down.", "This is the lowest state found from 13 collinear starts. The list's distances and energies, per Pa, are from rougher runs with fewer k-points, on the structure relaxed from parallel spins. With the two compared states relaxed and with the full k-points, this state lies 73 meV per Pa below parallel spins. The list leaves out further states, from 0.0 up. In the list, the states at −0.3 and 0 are metals.", "The ground state's band edges weren't searched for again with spin–orbit coupling, so its gap with that may be too wide."]}}